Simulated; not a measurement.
{"film": "amorphous Ta₃N₅", "guest": "In", "method": "Plane-wave PAW DFT in our DFT code, at Γ, in fixed periodic cells with one added atom of the guest. Many starts were proposed by a learned potential, and r²SCAN found every structure here, with a cutoff of 330 eV, coarse grids and a held total spin. Energies are single points at those structures, with a free spin and the program's search for lower electronic states, in r²SCAN, r²SCAN+rVV10 and PBEsol at 570 eV, and in HSE06 and DD-PBE0 at 510 eV. (The cutoffs are smooth, and the program's warnings quote their upper ends, 10% higher.) Another method may prefer another site, spin or path than r²SCAN's. DD-PBE0 is PBE0 with 1/ε∞ of exact exchange, here 0.11. A full shell with a wide gap was tested for a magnetic state only in r²SCAN. There is no spin–orbit coupling, and no thermal or zero-point term. A cell's highest filled and lowest empty Kohn–Sham levels are given where they lie at the guest, shifted for its images, which can put them outside the gap.", "cells": "The film is modelled by 5 periodic cells, with no surface, which were chosen from 8 for a low energy and a wide gap. They were quenched from the melt, with springs to keep hot anions from pairing: 3 by the learned potential NEP89, under 1 GPa, at a median of about 40 K/ps and 2 by the learned potential PET-MAD-S 1.6 at a median of about 300 K/ps. The learned potential PET-MAD-S 1.6 then annealed each briefly and kept whichever of 230 or more local disturbances lowered it, and r²SCAN+rVV10 relaxed it to zero stress. This record uses 2 of them.", "check_against_measurements": "We found no measured energy of solution or charge level to check these against. Ten ions' bonds in silica, two silicate glasses and As₂Se₃ were a mean of 3.7% from those in X-ray absorption, and mostly too long, which missed our mark of 3%. The measured ions have compensating charges nearby, which these lack, and six are in a glass of another composition.", "known_errors": "Cells scatter by a median 0.14 eV, and in 10 trials another seed's first search moved the stablest energy by a mean of 0.15 eV (each about 6% of a typical one), and at worst by 0.65 eV. In cells four times as large, 9 energies at charge +1 moved by a mean of 0.02 eV (about 1%), 16 at +2 by 0.10 eV (2%), and 10 at higher charges by 0.25 eV (5%), and at worst by 0.53 eV. About a tenth of charged sites have a potential that is centred away from the guest, and can be further off. VASP's r²SCAN, at the same structures, differed from 21 energies of solution by a mean of 0.04 eV (1.5%). A search twice as hard found a site over 0.1 eV lower for 16 of 81 charges, and ended that much higher for 3. Real films have rarer and deeper sites, and other defects, than a few small cells do, and their density may differ.", "film_alone": {"atoms_in_a_cell": {"N": 70, "Ta": 42}, "density_g_per_cm3": 10.28, "r²SCAN_permittivity_at_Γ_as_a_median_of_three_cells": {"static": 42.15, "optical": 8.98}, "gap_at_Γ_eV": {"r²SCAN": 1.71, "r²SCAN+rVV10": 1.7, "PBEsol": 1.41, "HSE06": 2.33, "DD-PBE0": 2.14}}, "definitions": "An energy of solution is that of moving one atom from its own crystal (tetragonal In, relaxed in each semilocal method on a dense mesh), or from the vacuum, to the lowest site found in a cell. Any electrons go to or from the middle of that method's gap. A real contact sets another Fermi level, and each eV higher adds the charge × 1 eV, so a negative energy needn't mean that the metal dissolves. A charge is the whole cell's, and needn't be the guest's oxidation state. Its images are corrected by Kumagai and Oba's scheme. Charges from 0 to +3 were tried. A learned potential relaxed over 100 starts in a cell, in its voids and its bonds, and at each charge r²SCAN relaxed the lowest few and some others. The guest replaces no atom, so a slow reaction with the film could end lower. A charge has values only if r²SCAN leaves no loose electron, hole or spin in the film in at least half of the cells, though the film's own bonds may take up or give a pair of electrons. A level under 0 or over the gap lies in a band. Two of the film's atoms count as bonded up to 0.33 Å over their covalent radii's sum, unless both are Si, Ge, B or P and they share two or more N, O or C neighbours. A bond is listed as broken or made only if their distance also changes by over 0.5 Å, and a metal's contacts with metals, Si or Ge aren't listed.", "stablest_charge_at_mid-gap": {"r²SCAN": "+3", "r²SCAN+rVV10": "+3", "PBEsol": "+3", "HSE06": "+3", "DD-PBE0": "+3"}, "its_mean_energy_of_solution_eV": {"from_its_crystal": {"r²SCAN": -1.39, "r²SCAN+rVV10": -1.68, "PBEsol": -1.31}, "from_the_free_atom": {"r²SCAN": -3.79, "r²SCAN+rVV10": -4.32, "PBEsol": -4.04, "HSE06": -3.88, "DD-PBE0": -3.48}}, "references'_moments_μB": {"the_free_atom": 1.0}, "mean_charge_levels_over_the_valence_edge_eV": {"r²SCAN": {"+3/+1": 1.34}, "r²SCAN+rVV10": {"+3/+1": 1.32}, "PBEsol": {"+3/+1": 1.05}, "HSE06": {"+3/+1": 1.81}, "DD-PBE0": {"+3/+1": 1.54}}, "methods_agree_on": {"the_stablest_charge": true, "the_sign_from_its_crystal": true, "the_sign_from_the_free_atom": true}, "by_charge": {"+1": {"mean_from_its_crystal_eV": {"r²SCAN": -0.42, "r²SCAN+rVV10": -0.73, "PBEsol": -0.62}, "mean_from_the_free_atom_eV": {"r²SCAN": -2.81, "r²SCAN+rVV10": -3.37, "PBEsol": -3.35, "HSE06": -2.61, "DD-PBE0": -2.54}, "r²SCAN_lowest_sites": {"cell 1": {"from_its_crystal_eV": -0.61, "charge_correction_in_that_eV": 0.09, "film's_bonds_changed": "none", "neighbours_Å": "N 2.17, N 2.18, N 2.22, N 2.33", "guest's_Bader_charge_e": 1.67, "cell's_moment_μB": 0, "atoms_within_3.6_Å_of_the_guest_xyz": "N 1.74 0.00 -1.29; N -0.40 -1.71 1.30; N -1.59 1.02 -1.18; N 1.09 1.97 0.58; N -2.35 0.33 1.59; N -2.46 -1.56 -1.02; Ta -3.09 0.10 -0.22; Ta 2.60 1.91 -1.02; N 2.29 0.03 2.57; Ta -1.40 -1.09 2.97; Ta 2.81 -1.75 -1.33"}, "cell 2": {"from_its_crystal_eV": -0.23, "charge_correction_in_that_eV": 0.04, "film's_bonds_changed": "none", "neighbours_Å": "N 2.34, N 2.37, N 2.62", "guest's_Bader_charge_e": 0.94, "cell's_moment_μB": 0, "atoms_within_3.6_Å_of_the_guest_xyz": "N 0.54 0.95 2.07; N 1.71 -1.38 0.88; N -0.68 2.53 -0.15; N 2.38 1.36 0.04; N -1.52 -2.52 -0.51; N 0.83 -2.08 -2.10; Ta -1.07 2.11 -1.99; N -3.08 0.19 -0.16; N 0.33 0.85 -2.99; Ta 2.58 0.42 1.91; Ta -0.33 2.68 1.89; N -2.22 -0.70 2.37; Ta 0.36 -3.31 -0.65; Ta -2.89 -1.66 0.84; N 0.31 -1.27 3.26"}}}, "+3": {"mean_from_its_crystal_eV": {"r²SCAN": -1.39, "r²SCAN+rVV10": -1.68, "PBEsol": -1.31}, "mean_from_the_free_atom_eV": {"r²SCAN": -3.79, "r²SCAN+rVV10": -4.32, "PBEsol": -4.04, "HSE06": -3.88, "DD-PBE0": -3.48}, "r²SCAN_lowest_sites": {"cell 1": {"from_its_crystal_eV": -1.6, "charge_correction_in_that_eV": 0.41, "film's_bonds_changed": "none", "neighbours_Å": "N 2.16, N 2.17, N 2.23, N 2.35", "guest's_Bader_charge_e": 1.7, "cell's_moment_μB": 0, "atoms_within_3.6_Å_of_the_guest_xyz": "N 1.73 -0.02 -1.29; N -0.39 -1.68 1.32; N -1.58 1.07 -1.16; N 1.11 1.99 0.57; N -2.34 0.35 1.59; N -2.43 -1.53 -0.97; Ta -3.07 0.14 -0.21; Ta 2.56 1.95 -1.00; Ta -1.38 -1.06 2.97; N 2.28 0.06 2.59; Ta 2.82 -1.73 -1.31"}, "cell 2": {"from_its_crystal_eV": -1.18, "charge_correction_in_that_eV": 0.29, "film's_bonds_changed": {"broken": {"Ta–N": 1}, "made": {"Ta–N": 1}}, "neighbours_Å": "N 2.16, N 2.16, N 2.16, N 2.24, N 2.33, Ta 3.45", "guest's_Bader_charge_e": 1.68, "cell's_moment_μB": 0, "atoms_within_3.6_Å_of_the_guest_xyz": "N 0.52 1.08 1.79; N 1.82 -0.88 -0.75; N -0.63 -2.06 -0.20; N 0.80 1.59 -1.36; N -1.63 0.19 -1.65; N 1.01 -1.93 1.96; Ta 2.56 0.66 -1.70; Ta -2.66 -1.65 -0.45; Ta 2.03 -2.58 0.11; Ta -1.07 2.09 -2.31; N -2.49 0.40 2.22; Ta 2.31 2.04 1.35; Ta 1.12 -0.39 3.22; Ta -3.08 1.41 0.66; Ta -0.73 -3.07 1.44"}}}}, "charges_with_no_value": {"0": "In r²SCAN an electron lies in the film, away from the guest, in most or all of the cells.", "+2": "In r²SCAN an electron lies in the film, away from the guest, in most or all of the cells."}, "doubts": ["Some of these results are doubtful; see the notes after them."], "notes_on_the_results": {"doubts": ["At charge +1 in cell 1, in r²SCAN, r²SCAN+rVV10, PBEsol, HSE06 and DD-PBE0, an electron lies in the film, away from the guest."]}, "run_times": ["the guest's starting places, by geometry alone, 2 runs: 11 to 12 s each on 4 vCPUs (Intel Xeon).", "relaxations with a learned potential, and not DFT, 16 runs (113 atoms): 5 to 23 s each on one shared H100.", "relaxations at each charge, in r²SCAN at the searches' cutoff, in our DFT code, 2 runs (113 atoms): 1,516 to 2,019 s each on 8 vCPUs (AMD EPYC, Intel Xeon).", "single points in r²SCAN, then r²SCAN+rVV10, then PBEsol, with the search for lower states, in our DFT code, 6 runs (112 to 113 atoms): 168 to 1,308 s each on 8 vCPUs (AMD EPYC, AMD EPYC 9755, Intel Xeon).", "single points in HSE06, then DD-PBE0, with the search for lower states, in our DFT code, 2 runs (112 atoms): 21 to 22 s each on one H200.", "single points in HSE06, then DD-PBE0, with the search for lower states, in our DFT code, 4 runs (113 atoms): 18 to 53 s each on one H100.", "relaxations of the film with the guest taken out, in r²SCAN at the searches' cutoff, in our DFT code, 2 runs (112 atoms): 190 to 224 s each on 4 vCPUs (AMD EPYC 9755).", "relaxations at each charge, in r²SCAN at the searches' cutoff, in our DFT code (113 atoms): 56 s on 4 vCPUs (AMD EPYC 9755).", "the free atom in r²SCAN, in our DFT code (1 atoms): 252 s on 8 vCPUs (AMD EPYC).", "the free atom in r²SCAN+rVV10, in our DFT code (1 atoms): 210 s on 8 vCPUs (AMD EPYC).", "the free atom in PBEsol, in our DFT code (1 atoms): 164 s on 8 vCPUs (AMD EPYC).", "the free atom in HSE06, in our DFT code (1 atoms): 143 s on 8 vCPUs (AMD EPYC).", "the free atom in DD-PBE0, in our DFT code (1 atoms): 200 s on 8 vCPUs (AMD EPYC).", "the guest's own crystal, relaxed in r²SCAN, in our DFT code (1 atoms): 46 s on 8 vCPUs (AMD EPYC).", "the guest's own crystal, relaxed in r²SCAN+rVV10, in our DFT code (1 atoms): 32 s on 8 vCPUs (AMD EPYC).", "the guest's own crystal, relaxed in PBEsol, in our DFT code (1 atoms): 26 s on 8 vCPUs (AMD EPYC)."]}